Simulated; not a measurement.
{"formula": "ScCuGe", "space_group": "P6_3mc", "property": "plasma frequency and Fermi velocity", "method": {"name": "r²SCAN", "program": "The DFT code and BoltzTraP2 26.3.1", "known_error": "In our tests on 28 metals, its plasma frequencies missed the measured ones by 13% in the median and were mostly too high, most of all in the magnets Fe and FeSn, at 1.7 and 2.6 times the measured."}, "notes": ["BoltzTraP2 interpolated the bands from 180 irreducible k-points. The sums over the Fermi surface are at 300 K, without spin–orbit coupling. The plasma frequency is Drude's, unscreened. All electrons are taken to have one mean free path λ, which isn't calculated. Correlations that make electrons heavier are left out."], "values": {"plasma_frequency_eV": 1.8, "rms_fermi_velocity_1e5_m_per_s": 4.07, "resistivity_times_mean_free_path_1e-16_ohm_m2": 70.4, "lowest_plasma_frequency_eV": 1.22, "highest_plasma_frequency_eV": 2.03, "resistivity_times_mean_free_path_along_best_axis_1e-16_ohm_m2": 57.3, "resistivity_times_mean_free_path_along_worst_axis_1e-16_ohm_m2": 130}, "structure": {"cell": {"a": 4.134, "c": 6.603}, "sites": [["Sc", "2a", 0, 0, 0], ["Cu", "2b", "1/3", "2/3", 0.1903], ["Ge", "2b", "1/3", "2/3", 0.7824]], "relaxed_in": "r²SCAN", "starting_structure": "a calculated one from the Alexandria database"}, "ground_state": {"method": "r²SCAN", "program": "dft", "energy_above_hull_meV_per_atom": 0, "magnetic_order": "none"}, "notes_on_the_results": {"notes": ["The plasma frequency is 2.03 eV in the ab plane and 1.22 along c, with a root mean square of 1.80. On their own k-mesh, these sums have 0.12 states per eV and atom at the Fermi level.", "The resistivity times λ is 57.3 × 10⁻¹⁶ Ω m² in the ab plane and 130 along c, with a harmonic mean of 70.4."]}, "run_times": {"this_property": ["r²SCAN single point with band energies, 3 runs (6 atoms, 600 k-points): from 29 s (bands at 64 k-points) to 70 s (bands at 320 k-points) on 4 vCPUs (Intel Xeon), summing to 2.4 min.", "BoltzTraP2, band interpolation and Boltzmann transport, 2 runs (6 atoms, 4 bands): 2 s (64 irreducible k-points) and 4 s (180 irreducible k-points) on 4 vCPUs (AMD EPYC).", "Together these used 10 vCPU-minutes."]}}